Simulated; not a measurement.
{"formula": "Ba2MgGa3Ge4", "space_group": "P-4m2", "property": "orbital make-up of the electronic states", "method": {"name": "r²SCAN, with Löwdin's projections of the states", "program": "our DFT code", "known_error": "In our tests on 61 crystals, our DFT code and VASP agreed within 0.05 eV on a centre and 1 point on a share nine times in ten, but another choice of orbitals often changes a share by 10 to 60% of itself, and typically moves a centre by 0.1 eV, or by 0.3 for an early metal's d and 0.7 for a metal's p."}, "notes": ["Our DFT code projects the states on free atoms' orbitals, made orthogonal by Löwdin's method, and our own script averages over energy, so counts and shares are approximate.", "A shell's centre is the mean energy of the middle 80% of its filled states, over all its element's atoms, and its marks are the means around their 10% and 90% points. Its count includes its share of the bonds, so a formally empty shell has one too.", "Energies are from the Fermi level, and states are counted down to −17 eV. A shell may have gaps between its marks, so its centre is a mean and needn't be a level. Weight in a distant band can pull a mark far out, and the centre too.", "Densities of states are of both spins, and are converged to about 5%, except beside narrow peaks and in dips. Those at the Fermi level are averaged over about 0.1 eV, so beside a steep edge they take in its tail.", "The rest of the states lies in shells that aren't named, such as most elements' outer s, or in no orbital, as between the atoms. Most metals' empty p shells aren't projected on, so their neighbours' counts and shares take in part of that weight.", "The empty d shell of Ba is projected on for the shares, and not for the counts.", "The d shell of Ba is wide enough to take in part of the neighbours' states, so its weight at the Fermi level can be too high.", "These states are calculated without spin–orbit coupling, which would split Ba 5p."], "structure": {"cell": {"a": 4.775, "c": 10.26}, "sites": [["Ba", "2g", 0, 0.5, 0.2586], ["Mg", "1a", 0, 0, 0], ["Ga", "1b", 0.5, 0.5, 0], ["Ga", "2g", 0, 0.5, 0.6167], ["Ge", "1c", 0.5, 0.5, 0.5], ["Ge", "1d", 0, 0, 0.5], ["Ge", "2g", 0, 0.5, 0.8681]], "relaxed_in": "r²SCAN", "starting_structure": "a calculated one from the Alexandria database"}, "values": {"filled_shells": {"Ba 5p": {"electrons_per_atom": 5.9, "centre_eV": -14.15, "lower_mark_eV": -14.3, "upper_mark_eV": -13.2}, "Ga 4s": {"electrons_per_atom": 1.2, "centre_eV": -6.78, "lower_mark_eV": -10.4, "upper_mark_eV": -2.4}, "Ga 4p": {"electrons_per_atom": 2.2, "centre_eV": -4.22, "lower_mark_eV": -10.2, "upper_mark_eV": -1.2}, "Ge 4s": {"electrons_per_atom": 1.5, "centre_eV": -8.47, "lower_mark_eV": -10.6, "upper_mark_eV": -3.4}, "Ge 4p": {"electrons_per_atom": 3.2, "centre_eV": -2.94, "lower_mark_eV": -7.2, "upper_mark_eV": -0.9}}, "states_at_the_fermi_level_per_eV_per_atom": 0.26, "mean_states_per_eV_per_atom_in_ranges_from_the_fermi_level": {"−1.5 to 0 eV": 0.29, "−0.3 to 0 eV": 0.26, "0 to 0.3 eV": 0.28, "0 to 1.5 eV": 0.41}, "shares_at_the_fermi_level_percent": {"Ge 4p": 39, "Ga 4p": 21, "Ba 5d": 14, "Ga 4s": 10, "Ge 4s": 7, "the rest": 8}, "states_at_the_fermi_level_per_eV_per_atom_of_its_element": {"Ba 5d": 0.18, "Ga 4s": 0.089, "Ga 4p": 0.18, "Ge 4s": 0.046, "Ge 4p": 0.25}}, "ground_state": {"method": "r²SCAN", "program": "our DFT code", "energy_above_hull_meV_per_atom": 67, "magnetic_order": "none"}, "notes_on_the_results": {"notes": ["Within 1.5 eV of the Fermi level the density of states, per eV and atom and averaged over about 0.1 eV, is highest (0.50) at +1.40 eV. Within 1.5 eV of the Fermi level it is lowest (0.17) at −0.55 eV."]}, "run_times": {"this_property": ["Our DFT code, r²SCAN single point with density of states, 2 runs (10 atoms, 256 k-points, 1,372-point k-mesh for the density of states): 33 to 37 s each on 16 vCPUs (AMD EPYC).", "Of these, the runs added for the analysis of the shells (methods run: r²SCAN) used 8.8 vCPU-minutes.", "Of these, the runs added for the analysis of the Fermi level (methods run: r²SCAN) used 9.9 vCPU-minutes.", "A calculation may also rest on runs that weren't added for it."]}}